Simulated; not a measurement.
{"formula": "AlHSe", "space_group": "Pnnm", "property": "Bader charges", "method": {"name": "r²SCAN+rVV10, with Bader's analysis of the density", "program": "our DFT code", "known_error": "In our tests on over 100 crystals, our DFT code's and VASP's mean charges of an element differed by 0.01 e in the median, and by about 0.3 e at most, in perchlorates, where our DFT code's match a calculation with all the electrons."}, "notes": ["A Bader charge is not an oxidation state: in a salt it's usually smaller, and in an alloy it also counts how the atoms share the space.", "Our own script averages the atoms' charges, and gives any maximum of the density on a bond between two like atoms of a non-metal or metalloid to those atoms.", "The remaining notes are on the crystal's structure and ground state.", "The gap in r²SCAN+rVV10 is typically 20 to 30% too narrow, by our tests."], "values": {"mean_charges_e": {"Al": 2.23, "H": -0.72, "Se": -1.51}, "mean_basin_volumes_Å3": {"Al": 6.3, "H": 13.3, "Se": 36.8}}, "structure": {"cell": {"a": 4.972, "b": 11.908, "c": 3.808}, "sites": [["Al", "4g", 0.0135, 0.1612, 0], ["H", "4g", 0.2267, 0.0634, 0], ["Se", "4g", 0.2108, 0.3488, 0]], "relaxed_in": "r²SCAN+rVV10", "starting_structure": "a calculated one, made by putting other elements into a structure from the Materials Project or the Crystallography Open Database and relaxing it with the learned potential PET-OMat"}, "ground_state": {"method": "r²SCAN+rVV10", "program": "our DFT code", "energy_above_hull_meV_per_atom": 32, "magnetic_order": "none"}, "run_times": {"this_property": ["Our DFT code, r²SCAN+rVV10 single point with Bader charges (12 atoms, 160 k-points): 40 s on 4 vCPUs (Intel Xeon)."]}}